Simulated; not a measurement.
{"formula": "Sr4CuZnW2O12", "space_group": "P4/m", "property": "band gap", "method": {"name": "HSE06, without phonons or spin–orbit coupling", "program": "dft", "known_error": "In our tests on nine magnetic oxides of copper, HSE06's gap was always wider than the measured one, by 1.4 eV on average."}, "notes": ["Excitations within a partly filled d shell can absorb light far below this gap.", "HSE06 with spin–orbit coupling isn't set up here for magnets.", "Spin–orbit coupling, which is left out, may change this gap.", "The remaining notes are on the crystal's structure and ground state.", "r²SCAN can choose the wrong magnetic order, or give one to a crystal that really has none."], "structure": {"cell": {"a": 5.481, "c": 8.268}, "sites": [["Sr", "4i", 0, 0.5, 0.2506], ["Cu", "1a", 0, 0, 0], ["Zn", "1d", 0.5, 0.5, 0.5], ["W", "1b", 0, 0, 0.5], ["W", "1c", 0.5, 0.5, 0], ["O", "2g", 0, 0, 0.2688], ["O", "2h", 0.5, 0.5, 0.2331], ["O", "4j", 0.2165, 0.2948, 0], ["O", "4k", 0.1939, 0.7093, 0.5]], "relaxed_in": "r²SCAN", "starting_structure": "a calculated one from the Materials Project"}, "values": {"band_gap_eV": 2.97, "gap_type": null, "least_direct_gap_eV": null, "band_gap_with_spin_orbit_eV": null, "sizes_of_the_largest_moments_within_atomic_spheres_μB": {"Cu": 0.8}}, "ground_state": {"method": "r²SCAN", "program": "dft", "energy_above_hull_meV_per_atom": 16, "band_gap_eV": 0.31, "band_gap_with_spin_orbit_eV": 0.31, "magnetic_order": "antiferromagnetic"}, "notes_on_the_results": {"notes": ["Whether the gap is direct is left open, since the calculated cell, of 40 atoms, is nearly 4 copies of a smaller one, whose bands it folds together."]}, "run_times": {"this_property": ["HSE06 single point with band energies (40 atoms, 16 k-points, bands at 2 k-points, spin-polarised): 1.7 min on 32 vCPUs (AMD EPYC)."]}}